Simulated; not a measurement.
{"formula": "Sc4CoRu2Ga", "space_group": "R-3m", "property": "magnetic moments under pressure", "method": {"name": "r²SCAN, from cells of slightly less and more volume with the shape and atoms relaxed, at 0 K", "program": "dft", "known_error": "In our tests of r²SCAN on three strongly magnetic metals, the net moment's fall with pressure was within 12% of the measured one in two of them, but three times too small in YFe₂, and in 29 crystals whose d ln m/d ln V was 1 or more, another meta-GGA found no magnetic order in half, and typically differed by a factor of two in the rest."}, "notes": ["The remaining notes are on the crystal's structure and ground state.", "r²SCAN puts the magnetic metals Cr, Fe and Co too low in energy beside many of their compounds, so one that has been made can seem unstable, most of all where that element is among its competing phases.", "A non-collinear magnetic order, of which none was calculated, may be lower.", "r²SCAN can give a metal moments that are too large, or that the real one lacks, and can choose the wrong order."], "caution": "The crystal's structure or ground state is in some doubt; see the notes after the results.", "structure": {"cell": {"a": 4.553, "c": 22.313}, "sites": [["Sc", "6c", 0, 0, 0.1205], ["Sc", "6c", 0, 0, 0.3715], ["Co", "3a", 0, 0, 0], ["Ru", "6c", 0, 0, 0.2486], ["Ga", "3b", 0, 0, 0.5]], "relaxed_in": "r²SCAN", "starting_structure": "a calculated one from the Alexandria database"}, "values": {"log_moment_slope_with_log_volume": 2.29, "hydrostatic_bulk_modulus_GPa": 119}, "ground_state": {"method": "r²SCAN", "program": "dft", "energy_above_hull_meV_per_atom": 30, "magnetic_order": "antiferromagnetic"}, "notes_on_the_results": {"notes": ["With 2% less and more volume (steps of 0.02 in ln V), and the shape and atoms relaxed, in the same magnetic order, the pressure changes by +2.48 and −2.29 GPa, which is a bulk modulus of 119 GPa. Each 1% of volume changes a by 0.34% and c by 0.32%.", "The integral of the spin density's size, which is 0.29 μB per atom, changes by −4.75% when squeezed and by +4.43% when stretched, so d ln m/d ln V is 2.29.", "The remaining notes are on the crystal's structure and ground state.", "In its magnetic order, a distortion strains the crystal by up to 0.5%, which is averaged out in the structure that is given."]}, "run_times": {"this_property": ["r²SCAN relaxation in a fixed cell, 9 runs (16 atoms, 384 k-points, spin-polarised): from 40 s (1 step) to 64 s (3 steps) on 16 vCPUs (AMD EPYC), summing to 8.8 min."]}}